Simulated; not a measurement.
{"formula": "SrAu2SiTe4", "space_group": "I222", "property": "surface energy and band edges", "of": {"face": "(0 0 1)", "termination": "2 Te, with SrAu2Si at 1.50 Å beneath it as cut"}, "method": {"name": "r²SCAN+rVV10 on a slab, with HSE06 for the band edges that are marked so", "program": "dft", "known_error": "In our tests on ten faces, ionisation energies were on average 0.4 eV off in HSE06 and 0.8 in r²SCAN, and up to 1.1 and 1.7 too low (MgO), and seven faces' affinities 0.3 and 0.4 eV off on average, and up to 0.9 and 1.2; the surface energy is untested."}, "notes": ["The cut breaks 6.7 Sr–Te (3.72 Å) bonds per nm², besides 6.7 Au–Te (3.29 Å) contacts, for the two new faces together.", "The slab is bare and stoichiometric. A learned potential (PET-OMat) chose its cut and starting positions, from which r²SCAN+rVV10 relaxed it, with its middle held. A reconstruction may have been missed.", "The remaining notes are on the crystal's structure and ground state.", "The ground state's two gaps alone don't show whether spin–orbit coupling has inverted the bands.", "Without spin–orbit coupling, a narrow gap in r²SCAN+rVV10 of a compound of Sb, Te, Hg or Tl can be too wide as well as too narrow."], "caution": "Some of these results are doubtful; see the notes after them.", "values": {"surface_energy_J_per_m2": 0.23, "ionisation_energy_eV": 4.95, "electron_affinity_eV": 4.75, "ionisation_energy_hse06_eV": 5.07, "electron_affinity_hse06_eV": 4.6, "gap_at_face_eV": 0.2, "tensile_surface_stress_averaged_over_directions_N_per_m": 0.6, "outer_atoms_move_out_from_slab_middle_A": {"Te": 0.03}}, "structure": {"cell": {"a": 7.181, "b": 8.289, "c": 8.372}, "sites": [["Sr", "2a", 0, 0, 0], ["Au", "4h", 0.5, 0.3236, 0], ["Si", "2d", 0, 0.5, 0], ["Te", "8k", 0.2019, 0.3261, 0.1796]], "relaxed_in": "r²SCAN+rVV10", "starting_structure": "a calculated one from the Alexandria database", "slab": {"atoms": 40, "thickness_A": 20.9, "surface_cell": {"a": 7.18, "b": 8.29, "gamma": 90.0}}}, "ground_state": {"method": "r²SCAN+rVV10", "program": "dft", "energy_above_hull_meV_per_atom": 60, "magnetic_order": "none"}, "notes_on_the_results": {"notes": ["The values leave out spin–orbit coupling, which takes the crystal's gap from 0.20 to 0.18 eV, and can move both band edges. If it inverts the bands, the real face may have states that cross the gap."]}, "run_times": {"this_property": ["The learned potential PET-OMat, first guess at the structure, which DFT may not use (8 atoms): 9 s on 4 vCPUs (Intel Xeon).", "The learned potential PET-OMat, screening and relaxations of candidate slabs, 3 runs (at most 128 atoms): from 77 s (1 face) to 3.6 min (12 faces) on 16 vCPUs, summing to 6.8 min.", "r²SCAN+rVV10 relaxation in a fixed cell, 4 runs (12 k-points, cell with vacuum): from 24 s (24 atoms, 5 steps) to 50 s (40 atoms, 6 steps) on 16 vCPUs (AMD EPYC), summing to 2.5 min.", "r²SCAN+rVV10 single point, 7 runs: from 26 s (24 atoms, 16 k-points, cell with vacuum) to 2.8 min (48 atoms, 32 k-points, cell with vacuum) on 16 vCPUs, summing to 6.6 min.", "r²SCAN+rVV10 single point, 5 runs: from 25 s (8 atoms, 144 k-points) to 58 s (8 atoms, 156 k-points) on 4 vCPUs, summing to 2.7 min.", "r²SCAN+rVV10 single point with band energies, 2 runs (40 atoms, 16 k-points, bands at 16 k-points, cell with vacuum): 65 to 67 s each on 16 vCPUs.", "r²SCAN+rVV10 single point with band energies, 2 runs (8 atoms, bands at 1 k-point): 19 s (4×4×4 k-mesh) and 26 s (96 k-points) on 4 vCPUs (Intel Xeon).", "HSE06 single point (8 atoms, 4×4×4 k-mesh): 23 s on 16 vCPUs (AMD EPYC).", "HSE06 single point with band energies (8 atoms, 4×4×4 k-mesh, bands at 4 k-points): 51 s on 16 vCPUs (AMD EPYC).", "HSE06 single point, 2 runs (24 atoms, 6 k-points, cell with vacuum): 56 to 71 s each on 16 vCPUs (AMD EPYC).", "Together these used 6.0 vCPU-hours.", "These runs were for 3 cuts of its faces together."]}}